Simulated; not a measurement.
{"formula": "FePO4", "space_group": "P3_121", "property": "phonon spectrum", "method": {"name": "harmonic phonons by finite displacements in r²SCAN+U", "program": "The DFT code for the forces and phonopy 4.13 for the interpolation, with our own scripts for the force constants and sums", "known_error": "In our tests of r²SCAN on magnetic insulators, mostly with a U, the highest optical frequency at Γ, without any longitudinal shift, was typically 1% from the measured one and at worst 35% (17 crystals), and the entropy, which lacks the spins' part, up to 22% too low (4)."}, "notes": ["The force constants are from frozen waves at 4 distinct wavevectors, on a superlattice that is at least 10 Å across.", "The LO–TO splitting is from Born charges and ε∞ found by perturbation theory with PBEsol+U, on the crystal as relaxed in PBEsol+U, with a U of 3.5 eV on Fe, so the longitudinal modes and the highest frequency are less sure than the rest.", "The optical frequencies at Γ are without the shift of the longitudinal modes.", "The sums over the modes are given whether or not the crystal survives to each temperature, and leave out anharmonicity, thermal expansion and the spins' part.", "An instability between the calculated wavevectors could be missed, as could a weak one to a uniform strain.", "The Debye temperature is that of a Debye spectrum with the same mean frequency, and can lie far from the usual one, which rests on the sound waves.", "The remaining notes are on the crystal's structure and ground state.", "A real form can lie above another if it is made at high pressure or temperature. DFT can also misrank two forms, as r²SCAN puts rutile above anatase, and hcp Co above bcc.", "In our tests on oxides, the gap in r²SCAN with a U missed measured ones by 0.5 eV on average, and was about as often too wide as too narrow.", "r²SCAN+U can choose the wrong magnetic order, or give one to a crystal that really has none."], "caution": "Some of these results are doubtful; see the notes after them.", "structure": {"cell": {"a": 5.044, "c": 11.308}, "sites": [["Fe", "3a", 0.4571, 0, "1/3"], ["P", "3b", 0.455, 0, "5/6"], ["O", "6c", 0.0969, 0.6799, 0.2708], ["O", "6c", 0.1444, 0.7348, 0.7931]], "relaxed_in": "r²SCAN+U (U = 2.5 eV on Fe)", "starting_structure": "a measured one from the Crystallography Open Database"}, "values": {"has_imaginary_modes": false, "highest_frequency_cm-1": 1168, "optical_frequencies_at_gamma_cm-1": [43, 81, 81, 103, 103, 114, 118, 124, 124, 162, 162, 191, 197, 244, 244, 277, 294, 294, 364, 364, 364, 384, 384, 403, 409, 424, 424, 432, 459, 459, 582, 582, 583, 622, 628, 628, 638, 651, 651, 998, 1004, 1004, 1011, 1013, 1013, 1014, 1040, 1041, 1041, 1161, 1161], "highest_longitudinal_frequency_at_gamma_cm-1": 1162, "frequencies_at_zone_boundary_cm-1": {"A": [33, 33, 40, 51, 65, 65, 95, 95, 111, 116, 137, 137, 161, 169, 169, 228, 228, 249, 277, 277, 319, 349, 369, 369, 378, 402, 402, 424, 426, 426, 449, 449, 463, 573, 597, 597, 626, 626, 630, 643, 643, 655, 1001, 1001, 1008, 1011, 1013, 1013, 1041, 1041, 1041, 1160, 1163, 1163], "M": [50, 58, 61, 82, 87, 103, 110, 110, 129, 133, 147, 147, 162, 162, 172, 174, 206, 236, 297, 305, 313, 344, 349, 360, 390, 396, 399, 409, 411, 412, 440, 448, 468, 576, 579, 593, 612, 635, 643, 649, 655, 668, 1005, 1010, 1010, 1014, 1015, 1027, 1036, 1040, 1040, 1123, 1148, 1163], "L": [63, 64, 72, 78, 83, 83, 101, 112, 123, 137, 152, 154, 157, 167, 170, 192, 192, 234, 288, 312, 323, 337, 348, 360, 390, 395, 399, 410, 411, 412, 442, 444, 470, 571, 587, 587, 618, 631, 641, 653, 654, 667, 1005, 1006, 1014, 1015, 1017, 1024, 1036, 1040, 1040, 1123, 1148, 1164]}, "dispersion_cm-1": {"(ζ, 0, 0)": {"ζ = 0": [0, 0, 0, 43, 81, 83, 103, 103, 114, 118, 124, 125, 162, 162, 191, 197, 244, 251, 277, 294, 295, 364, 364, 377, 384, 400, 403, 409, 424, 432, 442, 459, 459, 582, 583, 585, 622, 628, 637, 638, 651, 652, 998, 1004, 1011, 1012, 1013, 1014, 1040, 1040, 1041, 1155, 1161, 1162], "ζ = 1/4*": [22, 29, 57, 62, 69, 94, 100, 110, 117, 128, 133, 142, 155, 159, 174, 197, 230, 241, 290, 302, 304, 358, 361, 366, 389, 394, 398, 410, 418, 423, 441, 450, 461, 576, 584, 588, 613, 627, 639, 654, 655, 661, 1002, 1005, 1010, 1012, 1018, 1025, 1039, 1040, 1041, 1135, 1151, 1162], "ζ = 1/2": [50, 58, 61, 82, 87, 103, 110, 110, 129, 133, 147, 147, 162, 162, 172, 174, 206, 236, 297, 305, 313, 344, 349, 360, 390, 396, 399, 409, 411, 412, 440, 448, 468, 576, 579, 593, 612, 635, 643, 649, 655, 668, 1005, 1010, 1010, 1014, 1015, 1027, 1036, 1040, 1040, 1123, 1148, 1163]}, "(ζ, ζ, 0)": {"ζ = 0": [0, 0, 0, 43, 81, 83, 103, 103, 114, 118, 124, 125, 162, 162, 191, 197, 244, 251, 277, 294, 295, 364, 364, 377, 384, 400, 403, 409, 424, 432, 442, 459, 459, 582, 583, 585, 622, 628, 637, 638, 651, 652, 998, 1004, 1011, 1012, 1013, 1014, 1040, 1040, 1041, 1155, 1161, 1162], "ζ = 1/3*": [41, 64, 64, 71, 90, 90, 107, 107, 132, 132, 144, 151, 168, 168, 168, 176, 221, 221, 294, 318, 318, 340, 340, 357, 392, 398, 398, 409, 409, 412, 450, 455, 455, 572, 572, 592, 625, 625, 645, 650, 661, 661, 1000, 1012, 1012, 1023, 1023, 1026, 1029, 1042, 1042, 1128, 1147, 1147], "ζ = 1/2": [50, 58, 61, 82, 87, 103, 110, 110, 129, 133, 147, 147, 162, 162, 172, 174, 206, 236, 297, 305, 313, 344, 349, 360, 390, 396, 399, 409, 411, 412, 440, 448, 468, 576, 579, 593, 612, 635, 643, 649, 655, 668, 1005, 1010, 1010, 1014, 1015, 1027, 1036, 1040, 1040, 1123, 1148, 1163]}, "(0, 0, ζ)": {"ζ = 0": [0, 0, 0, 43, 81, 81, 103, 103, 114, 118, 124, 124, 162, 162, 197, 200, 244, 244, 277, 294, 294, 364, 364, 370, 384, 384, 409, 424, 424, 432, 436, 459, 459, 582, 582, 602, 624, 628, 628, 638, 651, 651, 999, 1004, 1004, 1013, 1013, 1014, 1040, 1041, 1041, 1160, 1161, 1161], "ζ = 1/4*": [19, 21, 36, 41, 67, 81, 96, 103, 106, 121, 130, 131, 160, 164, 182, 214, 238, 248, 276, 283, 310, 356, 368, 370, 379, 393, 407, 424, 425, 428, 442, 455, 462, 576, 590, 601, 625, 627, 629, 639, 647, 654, 1000, 1002, 1007, 1012, 1013, 1014, 1040, 1041, 1041, 1160, 1161, 1163], "ζ = 1/2": [33, 33, 40, 51, 65, 65, 95, 95, 111, 116, 137, 137, 161, 169, 169, 228, 228, 249, 277, 277, 319, 349, 369, 369, 378, 402, 402, 424, 426, 426, 449, 449, 463, 573, 597, 597, 626, 626, 630, 643, 643, 655, 1001, 1001, 1008, 1011, 1013, 1013, 1041, 1041, 1041, 1160, 1163, 1163]}}, "density_of_states": {"bin_width_cm-1": 100, "percent_of_modes": [11, 18, 6, 14, 11, 6, 11, 0, 0, 0, 17, 6]}, "mean_frequency_cm-1": 486, "mean_frequency_by_element_cm-1": {"Fe": 273, "P": 631, "O": 503}, "debye_temperature_of_the_mean_frequency_K": 933, "widest_gap_cm-1": 330, "branch_groups": [{"branches": 18, "range_cm-1": [0, 252], "kinetic_energy_percent": {"O": 60, "Fe": 29, "P": 11}}, {"branches": 15, "range_cm-1": [276, 470], "kinetic_energy_percent": {"O": 74, "Fe": 19}}, {"branches": 3, "range_cm-1": [569, 602], "kinetic_energy_percent": {"O": 57, "P": 33, "Fe": 10}}, {"branches": 6, "range_cm-1": [609, 668], "kinetic_energy_percent": {"O": 62, "P": 27, "Fe": 11}}, {"branches": 9, "range_cm-1": [998, 1046], "kinetic_energy_percent": {"O": 75, "P": 25}}, {"branches": 3, "range_cm-1": [1122, 1168], "kinetic_energy_percent": {"O": 65, "P": 35}}], "zero_point_energy_meV_per_atom": 90.4, "vibrational_free_energy_meV_per_atom": {"50 K": 90, "100 K": 88, "200 K": 78, "298 K": 62, "600 K": -18, "1000 K": -176}, "vibrational_entropy_J_per_K_mol_atoms": {"50 K": 2.3, "100 K": 5.9, "200 K": 12.7, "298 K": 18.5, "600 K": 31.8, "1000 K": 43.4}, "isochoric_heat_capacity_J_per_K_mol_atoms": {"50 K": 3.6, "100 K": 7.2, "200 K": 12.6, "298 K": 16.2, "600 K": 21.5, "1000 K": 23.5}, "isochoric_specific_heat_at_298_K_J_per_g_K": 0.646, "mean_on_site_force_constant_N_per_m": {"Fe": 361, "P": 982, "O": 356}, "rms_displacement_along_one_axis_at_298_K_Å": null, "rms_displacement_along_one_axis_at_0_K_Å": null, "rms_displacement_by_axis_at_298_K_Å": null}, "measured": ["The measured standard entropy is 20.37 J/(K·mol of atoms), at 298.15 K, from the measured heat capacity (Shi et al., Journal of Chemical Thermodynamics, 2013).", "A measured entropy includes any share of the spins and of the conduction electrons, and what expansion adds, which a value at a fixed volume leaves out.", "Measured: standard entropy 122.2 J/(mol K) (298.15 K, PPMS calorimetry).", "Measured: standard entropy 122.2 J/(mol K), or 20.37 J/(K·mol of atoms) (298.15 K, PPMS calorimetry)."], "ground_state": {"method": "r²SCAN+U", "program": "dft", "energy_above_hull_meV_per_atom": 16, "magnetic_order": "antiferromagnetic"}, "notes_on_the_results": {"notes": ["No mode is imaginary at the wavevectors that were calculated. Between them the interpolation dips to 24i cm⁻¹ in a few modes, which is probably its own error.", "The zone's boundary is listed only where a wave doubles the cell. The softest mode there has 45% of its kinetic energy on O, 36% on Fe and 19% on P, and moves the atoms mostly perpendicular to c.", "The displacements are unsettled and may be far off, and the sums at 50 to 200 K are less sure than the rest, since they rest on the longest waves, which the interpolation makes too soft.", "The forces are those of its calculated antiferromagnetic order at 0 K.", "The dispersion's lines are in the reciprocal axes of the conventional cell, and run from Γ up to the wave that doubles the primitive cell. A point with * is interpolated, which is least sure for the lowest branches, and can make a real mode imaginary. At ζ = 0 the longitudinal modes have their shift for that direction. Here the interpolation may well make the lowest modes too soft.", "The remaining notes are on the crystal's structure and ground state.", "The crystal lies 16 meV per atom above another structure of this formula, one from the Materials Project in space group P-1."]}, "run_times": {"this_property": ["r²SCAN+U single point, 86 runs (spin-polarised): from 18 s (36 atoms, 36 k-points) to 56 s (72 atoms, 18 k-points) on 16 vCPUs (AMD EPYC), summing to 51 min.", "PBEsol+U single point (36 atoms, 25 k-points, spin-polarised): 19 s on 4 vCPUs (AMD EPYC).", "PBEsol+U single point (36 atoms, 144 k-points, spin-polarised): 19 s on 16 vCPUs (AMD EPYC).", "PBEsol+U relaxation (36 atoms, 25 k-points, spin-polarised, 6 steps): 14 s on 16 vCPUs (AMD EPYC).", "PBEsol+U single point with band energies, 2 runs (36 atoms, 144 k-points, spin-polarised): 33 s (bands at 14 k-points) and 46 s (bands at 33 k-points) on 16 vCPUs (AMD EPYC).", "PBEsol+U DFPT permittivity and Born charges with their ground state (36 atoms, 36 k-points, further k-points of its own for the field's response, spin-polarised): 52 s on 16 vCPUs (AMD EPYC).", "phonopy, phonon spectrum and thermal properties from given force constants (18 atoms): 6 s on 4 vCPUs (AMD EPYC).", "phonopy, phonon density of states from given force constants (18 atoms): 4 s on 4 vCPUs (AMD EPYC).", "phonopy, phonon dispersion from given force constants (18 atoms): 2 s on 4 vCPUs (AMD EPYC).", "Together these used 14 vCPU-hours."]}}